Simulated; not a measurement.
{"formula": "BaSr10Ca2", "space_group": "Fmmm", "property": "relaxed structure and formation energy", "method": {"name": "r²SCAN", "program": "dft", "known_error": "On alloys and other crystals with few anions or none in our tests, it missed measured formation enthalpies by 0.05 eV per atom and volumes by 1.5% on average. Its competing phases and elements may have used any of our builds. Put on one zero, their energies agreed within 0.13 meV per atom in nine of ten, but about one magnetic run in fifty ended in another state."}, "notes": ["A learned potential took the relaxation's first steps, and DFT finished it. No distortion of lower symmetry was looked for, except any that an order of spins or orbitals brings, so the crystal may be unstable against one.", "The hull is built from a list of measured and predicted phases of these elements, in the same method. Most of those were relaxed by a learned potential and then loosely by DFT, which in a few left the potential's cell as it was.", "The states at the Fermi level are averaged over about 0.1 eV.", "A label such as Sr1 counts that element's sites, in the structure's order.", "The formation energy is relative to bcc Ba, fcc Sr (ferromagnetic in r²SCAN, unlike the real metal; the moments lower that metal by about 8 meV per Sr atom) and fcc Ca.", "Our list of phases has no other structure of this formula, so none was compared."], "caution": "Some of these results are doubtful; see the notes after them.", "structure": {"cell": {"a": 7.755, "b": 19.713, "c": 19.748}, "sites": [["Ba", "4a", 0, 0, 0], ["Sr", "8e", 0.25, 0.25, 0], ["Sr", "16m", 0, 0.1047, 0.3917], ["Sr", "16m", 0, 0.1746, 0.1797], ["Ca", "8d", 0.25, 0, 0.25]], "relaxed_in": "r²SCAN", "before_relaxation": {"source": "a calculated one from the Alexandria database", "space_group": "Fmmm", "cell": {"a": 7.728, "b": 19.392, "c": 19.487}, "sites": [["Ba", "4a", 0, 0, 0], ["Sr", "8e", 0.25, 0.25, 0], ["Sr", "16m", 0, 0.1061, 0.3903], ["Sr", "16m", 0, 0.1746, 0.1789], ["Ca", "8d", 0.25, 0, 0.25]]}}, "values": {"formation_energy_eV_per_atom": 0.053, "energy_above_hull_meV_per_atom": 62, "cohesive_energy_eV_per_atom": 1.81, "band_gap_eV": 0.0, "states_at_fermi_level_per_eV_per_atom": 1.07, "unenhanced_sommerfeld_coefficient_mJ_per_K2_per_mol_of_atoms": 2.53, "density_g_per_cm3": 2.41, "volume_Å3_per_atom": 58.06, "magnetic_order": "antiferromagnetic", "kind_of_order_is_decided_in_this_method": true, "net_moment_μB_per_formula_unit": 0.0, "dimensions_of_bonding": 3, "is_polar": false, "nearest_neighbours_Å": {"Ca–Ca": 3.88, "Sr–Sr": 3.88, "Sr–Ca": 3.98, "Ba–Sr": 4.89}, "neighbours": {"Ba": "12 Sr (8 at 4.89 and 4 at 4.94 Å)", "Sr1": "10 Sr (2 at 3.88, 4 at 4.07 and 4 at 4.31 Å)", "Sr2": "2 Ca at 3.98 Å, 8 Sr at 4.07 to 4.57 Å and 2 Ba at 4.89 Å [distorted icosahedron]", "Sr3": "11 Sr at 4.07 to 4.89 Å, 2 Ca at 4.19 Å and 1 Ba at 4.94 Å", "Ca": "2 Ca at 3.88 Å and 8 Sr (4 at 3.98 and 4 at 4.19 Å)"}, "lowest_mixture_of_other_formulas": [{"formula": "Sr2Ca", "space_group": "P-3m1", "share_of_atoms": 0.462, "formation_energy_eV_per_atom": -0.01, "structure_is_from": "our own calculations"}, {"formula": "BaSr17", "space_group": "C2/m", "share_of_atoms": 0.433, "formation_energy_eV_per_atom": -0.006, "structure_is_by_analogy": true}, {"formula": "BaSr", "space_group": "C2/m", "share_of_atoms": 0.106, "formation_energy_eV_per_atom": -0.016, "structure_is_by_analogy": true}], "energy_above_that_mixture_meV_per_atom": 62}, "notes_on_the_results": {"notes": ["DFT often gives a metal weak moments that the real one lacks, so this one's may not be real.", "Relaxing the crystal in its magnetic order failed or led to another order, so its structure is not its own minimum."]}, "run_times": {"relaxation_and_ground_state": ["The learned potential PET-MAD, first guess at the structure, which DFT may not use (13 atoms): 18 s on 4 vCPUs (AMD EPYC).", "r²SCAN single point, 2 runs (13 atoms): 19 s (45 k-points, light settings) and 2.6 min (3×3×3 k-mesh, spin-polarised) on 4 vCPUs (AMD EPYC).", "r²SCAN single point, 9 runs (spin-polarised, light settings): from 27 s (13 atoms, 45 k-points) to 2.7 min (26 atoms, 40 k-points) on 16 vCPUs (AMD EPYC), summing to 11 min.", "r²SCAN relaxation, 7 runs: from 18 s (13 atoms, 48 k-points, 5 steps) to 4.0 min (13 atoms, 160 k-points, spin-polarised, 3 steps) on 16 vCPUs (AMD EPYC), summing to 12 min.", "r²SCAN relaxation, 4 runs: from 3.5 min (13 atoms, 160 k-points, 3 steps) to 71 min (26 atoms, 24 k-points, spin-polarised, 10 steps) on 16 vCPUs (AMD EPYC), summing to 2.5 h.", "r²SCAN single point, 2 runs (26 atoms, 64 k-points, spin-polarised): 45 to 49 min each on 16 vCPUs (AMD EPYC).", "r²SCAN single point with band energies (26 atoms, 64 k-points, bands at 58 k-points, spin-polarised): 6.5 min on 16 vCPUs (AMD EPYC).", "Together these used 73 vCPU-hours."]}}